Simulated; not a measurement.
{"formula": "Bi2SnSe4", "space_group": "Cmcm", "property": "refractive index and optical absorption", "method": {"name": "r²SCAN+rVV10 by independent particles, moved to HSE06's gap, without excitons, local fields, phonons or spin–orbit coupling", "program": "dft", "known_error": "In our test on PbTe, whose gap spin–orbit coupling nearly closes, this method falsely made it a solar cell of 28% efficiency."}, "notes": ["If p, d or f levels of Bi form a band edge, spin–orbit coupling mixes them, which can brighten a weak or forbidden transition, though not one that parity forbids, and can shrink the spread between polarisations.", "The onsets share the error of HSE06's gap. In our tests on 56 compounds of Tl, Pb or Bi, HSE06 without spin–orbit coupling missed the measured gap by 0.5 eV on average, and was usually too wide.", "Coordinates of k are in the reciprocal axes of the conventional cell.", "The remaining notes are on the crystal's structure and ground state.", "The ground state's two gaps alone don't show whether spin–orbit coupling has inverted the bands.", "Without spin–orbit coupling, the gap in r²SCAN+rVV10 of a compound of Pb, Bi or Po can be far wider than the real one, as it is in PbTe and Bi₂Te₃.", "With spin–orbit coupling a gap in r²SCAN+rVV10 is usually too narrow, unless the bands are inverted, so it needn't be nearer the real one than the gap without."], "caution": "Some of these results are doubtful; see the notes after them.", "values": {"refractive_index_at_long_wavelengths": 4.32, "electronic_permittivity": 18.6, "refractive_index_at_589_nm": 5.7, "refractive_index_at_589_nm_by_polarisation": {"along a": 6.2, "along b": 5.97, "along c": 4.92}, "birefringence_at_long_wavelengths": 0.744, "birefringence_at_589_nm": 1.285, "abbe_number": null, "onset_of_direct_absorption_at_1_per_μm_eV": 1.42, "onset_above_band_gap_eV": 0.46, "onset_of_direct_absorption_at_10_per_μm_eV": 1.63, "direct_absorption_at_589_nm_per_μm": 52, "efficiency_of_an_ideal_solar_cell_0.5_μm_thick_by_direct_absorption_percent": 20.1}, "structure": {"cell": {"a": 4.135, "b": 13.682, "c": 14.157}, "sites": [["Bi", "8f", 0, 0.3599, 0.0637], ["Sn", "4c", 0, 0.0939, 0.25], ["Se", "4a", 0, 0, 0], ["Se", "4c", 0, 0.457, 0.25], ["Se", "8f", 0, 0.2753, 0.6223]], "relaxed_in": "r²SCAN+rVV10", "starting_structure": "a calculated one from the Alexandria database"}, "ground_state": {"method": "r²SCAN+rVV10", "program": "dft", "energy_above_hull_meV_per_atom": 41, "magnetic_order": "none"}, "notes_on_the_results": {"notes": ["Spin–orbit coupling takes much of HSE06's gap, so this spectrum, which lacks it, may be far from the real one.", "Every transition is moved up by 0.20 eV, which makes the least direct gap 1.26 eV, as in HSE06. The band gap in HSE06 is 0.96 eV, and without phonons nothing is absorbed between the two.", "The transition across r²SCAN+rVV10's least direct gap, at the zone-boundary point k = (0, 1, 0), is weak: its Kane energy 2|p|²/m is 0.09 eV, as a mean over polarisations (0.00 along a, 0.00 along b and 0.28 along c). The first transition at that point whose mean Kane energy is 1 eV or more lies 0.04 eV higher.", "Some polarisation reaches 1 per μm at 1.39 eV, and at 1.49 eV all of them do, a spread of 0.10 eV. By axis, it is first reached at 1.49 eV along a, 1.39 eV along b and 1.39 eV along c.", "Up to 8 eV, the mean ε₂, smoothed by 0.1 eV, has a peak of 34 at 2.8 eV.", "Light of 589 nm lies above the direct gap, so the index there is the real part of a complex one, which we haven't tested and which can change fast with the wavelength. The mean index doesn't rise from 656 nm to 486, where it is 6.15 and 4.74, so it has no Abbe number.", "Sunlight (AM1.5G) offers 50.5 mA/cm² above the band gap of 0.96 eV, of which a film 500 nm thick on a mirror, with no reflection at its front, absorbs 33.1 by direct transitions. With only the radiative loss of a perfect absorber with that gap, a film's efficiency would be 20.1%. With so indirect a gap a real film also absorbs with a phonon's help, as silicon does, and could be far more efficient.", "Spin–orbit coupling, which is left out, narrows the least direct gap by 0.73 eV, and may move the onsets by as much. A solar cell's efficiency could be far from this one.", "Spin–orbit coupling may invert these bands, which would make this spectrum's edge false.", "The remaining notes are on the crystal's structure and ground state.", "Another structure of this formula, one built by analogy with a form of PbBi₂Se₄, in space group R-3m, lies 30 meV per atom below the crystal."]}, "run_times": {"this_property": ["HSE06 single point with band energies (14 atoms, 40 k-points, bands at 9 k-points): 33 s on 32 vCPUs (AMD EPYC).", "r²SCAN+rVV10 single point with independent-particle optics (14 atoms, 80 k-points, 40-point k-mesh for the optics, 179 bands, k·p interpolation between the k-points): 1.9 min on 4 vCPUs (AMD EPYC).", "r²SCAN+rVV10 single point with independent-particle optics (14 atoms, 80 k-points, 1 k-point for the optics, 23 empty bands): 51 s on 4 vCPUs (AMD EPYC).", "Together these used 29 vCPU-minutes."]}}